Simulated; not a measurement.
{"formula": "C17H10AgF5N4O2", "space_group": "P-1", "property": "spin–orbit splittings at the band edges", "method": {"name": "r²SCAN with spin–orbit coupling", "program": "dft", "known_error": "In our tests on 11 semiconductors with no atom heavier than tellurium, r²SCAN's split-off energies were typically 5% under the measured ones (in Carrier and Wei, arXiv:cond-mat/0403409), while its gaps are usually too narrow, and its spin splittings have had only one test against measurement (Sakano et al., arXiv:1205.3005)."}, "notes": ["The bands, and so the gap, were made self-consistent with spin–orbit coupling, with no atom moved.", "The crystal has an inversion, which with time reversal keeps every level twofold, so no band's spins are split.", "Coordinates of k are in the reciprocal axes of the conventional cell.", "The remaining notes are on the crystal's structure and ground state.", "r²SCAN+rVV10 puts Cu's and Ag's filled d levels too high, so such a compound's gap is typically 0.6 to 1.1 eV too narrow, and can close."], "structure": {"cell": {"a": 5.419, "b": 10.325, "c": 14.999, "alpha": 73.44, "beta": 87.53, "gamma": 83.77}, "sites": [["Ag", "2i", 0.1696, 0.0417, 0.3881], ["C", "2i", 0.0252, 0.3615, 0.0094], ["C", "2i", 0.0862, 0.3774, 0.5635], ["C", "2i", 0.1164, 0.5436, 0.4143], ["C", "2i", 0.1485, 0.586, 0.9347], ["C", "2i", 0.1706, 0.446, 0.9452], ["C", "2i", 0.1985, 0.6913, 0.6297], ["C", "2i", 0.2061, 0.4204, 0.4769], ["C", "2i", 0.2249, 0.811, 0.8236], ["C", "2i", 0.2452, 0.7846, 0.1863], ["C", "2i", 0.2658, 0.8386, 0.2726], ["C", "2i", 0.3011, 0.6755, 0.8659], ["C", "2i", 0.3329, 0.884, 0.0961], ["C", "2i", 0.3813, 0.8855, 0.7575], ["C", "2i", 0.4024, 0.6062, 0.6146], ["C", "2i", 0.4236, 0.3395, 0.4525], ["C", "2i", 0.4633, 0.3718, 0.1621], ["C", "2i", 0.4715, 0.2004, 0.498], ["O", "2i", 0.08, 0.9152, 0.2852], ["O", "2i", 0.4632, 0.8029, 0.3149], ["N", "2i", 0.1585, 0.8212, 0.5805], ["N", "2i", 0.3246, 0.8751, 0.516], ["N", "2i", 0.3231, 0.298, 0.2274], ["N", "2i", 0.4028, 0.1686, 0.2685], ["H", "2i", 0.044, 0.2542, 0.0147], ["H", "2i", 0.0468, 0.8599, 0.8379], ["H", "2i", 0.0566, 0.6565, 0.6818], ["H", "2i", 0.157, 0.2856, 0.6151], ["H", "2i", 0.2029, 0.5757, 0.3463], ["H", "2i", 0.298, 0.4028, 0.9012], ["H", "2i", 0.3311, 0.9921, 0.7233], ["H", "2i", 0.3444, 0.1475, 0.5498], ["H", "2i", 0.3818, 0.4746, 0.1303], ["H", "2i", 0.4188, 0.4997, 0.6534], ["F", "2i", 0.0109, 0.7606, 0.173], ["F", "2i", 0.1768, 0.9978, 0.0734], ["F", "2i", 0.3426, 0.8285, 0.0251], ["F", "2i", 0.3918, 0.665, 0.1962], ["F", "2i", 0.4409, 0.0831, 0.8937]], "relaxed_in": "r²SCAN+rVV10", "starting_structure": "a measured one from the Crystallography Open Database"}, "values": {"r²SCAN_gap_without_the_coupling_eV": 1.7, "r²SCAN_gap_with_the_coupling_eV": 1.68, "valence_top_at": "zone-boundary point k = (0.5, 0, 0)", "conduction_bottom_at": "zone-boundary point k = (0.5, 0, 0)", "valence_spin_splitting_meV": 0, "valence_spin_splitting_coefficient_α_eV_Å": 0, "conduction_spin_splitting_meV": 0, "conduction_spin_splitting_coefficient_α_eV_Å": 0}, "ground_state": {"method": "r²SCAN+rVV10", "program": "dft", "energy_above_hull_meV_per_atom": 345, "magnetic_order": "none"}, "notes_on_the_results": {"notes": ["Without the coupling, neither edge is a threefold level that lies clear of the other bands, so no split-off energy is given.", "The remaining notes are on the crystal's structure and ground state.", "Its volume ends 7% smaller than in the measured structure from which it began. The calculation leaves out thermal and zero-point expansion."]}, "run_times": {"this_property": ["r²SCAN single point, 2 runs (78 atoms): 12 s (18 k-points) and 31 s (60 k-points) on 16 vCPUs (AMD EPYC).", "r²SCAN single point with band energies, 2 runs (78 atoms, 18 k-points): 28 s (bands at 24 k-points) and 37 s (bands at 57 k-points) on 16 vCPUs.", "r²SCAN+SOC single point with band energies (78 atoms, 18 k-points, with a search for the band edges over many further k-points): 60 s on 16 vCPUs (AMD EPYC).", "Together these used 45 vCPU-minutes."]}}